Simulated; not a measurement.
{"formula": "Cr1.25Ta3.75Si3", "space_group": "I4/mcm", "property": "random alloy", "of": {"alloy": "(Cr1-xTax)5Si3", "x": 0.75}, "method": {"name": "r²SCAN on a special quasirandom cell of 64 atoms, at 0 K and without the entropy of mixing", "program": "The DFT code, and icet 4.0 for the arrangement", "known_error": "We have no test on such alloys, and in our tests on eight alloys of two metals, the mixing energy missed the measured or fitted one by 17 meV per atom on average, and by 48 in Cu–Au."}, "notes": ["In our tests on metals, r²SCAN made strong magnets' moments 14% too large on average, and gave moments to many that have no magnetic order, which can also shift a mixing energy.", "Spin–orbit coupling is left out, though it is strong on Ta, and can change or remove the moments, and with them the order and any gap.", "Cr is spread evenly over 2 kinds of site, though real atoms may prefer one.", "The formation energy is relative to bcc Ta, antiferromagnetic bcc Cr and diamond Si.", "r²SCAN puts the magnetic metals Cr, Fe and Co too low in energy beside many of their compounds, so one that has been made can seem unstable, most of all where that element is among its competing phases. In our tests, the formation energies of CoSb, Co₂P, Zr₂Co, HfCo₂, FeGe, FeSi and Cr₃Si lay about 0.1 to 0.2 eV per atom above measured ones, but those of Pt's alloys with Cr or Fe (CrPt₃, FePt, FePt₃ and Fe₃Pt) lay about as far below."], "values": {"mixing_energy_meV_per_atom": 43.7, "interaction_parameter_eV_per_shared_site": 0.373, "formation_energy_eV_per_atom": -0.465, "net_spin_moment_μB_per_atom": null, "mean_sizes_of_spin_moments_in_atomic_spheres_μB": {"Cr": 2.16}, "density_g_per_cm3": 11.35, "volume_Å3_per_atom": 15.14, "volume_above_vegards_law_percent": 2.1}, "structure": {"cell": {"a": 9.826, "c": 5.017}, "sites": [[{"Cr": 0.25, "Ta": 0.75}, "4b", 0, 0.5, 0.25], [{"Cr": 0.25, "Ta": 0.75}, "16k", 0.0758, 0.221, 0], ["Si", "4a", 0, 0, 0.25], ["Si", "8h", 0.1645, 0.6645, 0]], "relaxed_in": "r²SCAN", "starting_structure": "one between the relaxed Cr5Si3 and Ta5Si3, both begun in the structure of Cr5Si3, which is a measured one from the Crystallography Open Database"}, "ground_state": {"method": "r²SCAN", "program": "dft", "energy_above_hull_meV_per_atom": 94}, "notes_on_the_results": {"notes": ["Among measured and predicted phases the hull is of Ta5Si3 (I4/mcm), TaCrSi (Pnma) and Ta2Cr4Si5 (Ibam), and lies 50 meV per atom below the end members in this structure, from which the mixing energy is taken.", "The mixing energy takes the end members on the cell's own k-points, and would be 44.0 meV per atom with them on their usual meshes. In our tests on small cells of metals, the k-points left errors of up to 4 meV per atom in the mixing energy.", "The cell's spins were started in the antiferromagnetic order that was found for Cr5Si3. No other start was tried, so a lower state may exist, and a real alloy's spins may be disordered. The mixing energy is taken from each end member's own lowest state, which for Ta5Si3 has no moments.", "The structure is the supercell's average, in Cr5Si3's symmetry, and the atoms lie up to 0.17 Å from its sites. A learned potential took the relaxation's first steps, and DFT finished it.", "The cell's net moment of 0.04 μB per atom doesn't count as a value, since it may depend on this one arrangement, and on how its spins were started."]}, "run_times": {"this_property": ["r²SCAN single point, 3 runs (16 atoms): from 9 s (320 k-points, light settings) to 18 s (45 k-points, spin-polarised) on 4 vCPUs, summing to 43 s.", "r²SCAN single point, 40 runs (spin-polarised): from 7 s (16 atoms, 256 k-points, light settings) to 82 s (16 atoms, 320 k-points, light settings) on 16 vCPUs, summing to 17 min.", "r²SCAN relaxation (16 atoms, 192 k-points, spin-polarised, 8 steps): 2.6 min on 4 vCPUs (Intel Xeon Platinum 8259CL).", "r²SCAN relaxation, 10 runs (16 atoms, spin-polarised): from 21 s (180 k-points, 8 steps) to 1.7 min (192 k-points, 7 steps) on 16 vCPUs (AMD EPYC), summing to 6.8 min.", "r²SCAN single point, 43 runs (16 atoms, 320 k-points, spin-polarised, light settings): 20 s to 17 min each on 16 vCPUs, summing to 3.7 h.", "r²SCAN single point, 11 runs (16 atoms, 320 k-points, spin-polarised, light settings): 4.5 to 13 min each on 32 vCPUs, summing to 69 min.", "r²SCAN single point, with its SCF unconverged, 11 runs (16 atoms, 320 k-points, spin-polarised, light settings): 6.9 to 12 min each on 16 vCPUs (AMD EPYC), summing to 1.7 h.", "r²SCAN single point with band energies (16 atoms, 540 k-points, bands at 314 k-points, spin-polarised): 54 s on 16 vCPUs (AMD EPYC).", "The learned potential PET-MAD, first guess at the structure, which DFT may not use (16 atoms): 8 s on 4 vCPUs (AMD EPYC).", "r²SCAN single point, 6 runs (16 atoms): from 11 s (180 k-points, light settings) to 20 s (180 k-points, spin-polarised, light settings) on 4 vCPUs (AMD EPYC), summing to 97 s.", "r²SCAN single point, 3 runs: from 23 s (16 atoms, 480 k-points) to 7.6 min (64 atoms, 120 k-points, spin-polarised) on 16 vCPUs (AMD EPYC), summing to 8.9 min.", "r²SCAN relaxation, 2 runs: 10 s (16 atoms, 160 k-points, 4 steps) and 9.8 min (64 atoms, 48 k-points, spin-polarised, 6 steps) on 16 vCPUs (AMD EPYC).", "r²SCAN relaxation (16 atoms, 45 k-points, 6 steps): 13 s on 4 vCPUs (AMD EPYC).", "r²SCAN single point with band energies (16 atoms, 180 k-points, bands at 129 k-points): 13 s on 16 vCPUs (AMD EPYC).", "The learned potential PET-OMat, relaxations of the shaken end members, with the choice of their supercell (64 atoms): 21 s on 4 vCPUs (AMD EPYC).", "icet and the learned potential PET-OMat, search for a special quasirandom structure, and its relaxation to start DFT from (64 atoms): 32 s on 4 vCPUs (AMD EPYC).", "Together these used 135 vCPU-hours.", "Its runs, timed or not, include those on its pure end members."]}}